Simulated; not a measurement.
{"formula": "HfZr3Co2", "space_group": "Fmm2", "property": "altermagnetism and spin splitting", "method": {"name": "r²SCAN", "program": "dft", "known_error": "Its classing of a given order agreed with a second analysis for all 137 antiferromagnets in our tests, so it is as sure as the calculated order and structure."}, "notes": ["The values leave out spin–orbit coupling.", "The remaining notes are on the crystal's structure and ground state.", "r²SCAN puts the magnetic metals Cr, Fe and Co too low in energy beside many of their compounds, so one that has been made can seem unstable, most of all where that element is among its competing phases.", "r²SCAN can give a metal moments that are too large, or that the real one lacks, and can choose the wrong order."], "values": {"is_altermagnet": false, "largest_spin_moment_within_a_sphere_μB": 0.83, "best_other_order_less_best_altermagnet_meV_per_magnetic_atom": -25}, "structure": {"cell": {"a": 5.582, "b": 8.859, "c": 8.953}, "sites": [["Hf", "4a", 0, 0, 0], ["Zr", "4a", 0, 0, 0.3515], ["Zr", "8c", 0, 0.1751, 0.676], ["Co", "8b", 0.25, 0.25, 0.4272]], "relaxed_in": "r²SCAN", "starting_structure": "a calculated one from the Open Quantum Materials Database"}, "ground_state": {"method": "r²SCAN", "program": "dft", "energy_above_hull_meV_per_atom": 68, "magnetic_order": "antiferromagnetic"}, "notes_on_the_results": {"notes": ["In the calculated order, spins are opposed in all of the Co–Co pairs at 2.79 Å. The real crystal's pattern can be another.", "It isn't an altermagnet, since a translation takes one spin's atoms to the other's, which makes the two spins' bands the same at every k-point. Of the orders that were searched, the best altermagnet lies 25 meV per Co higher. That compares the best order of each sort on the structure and k-points of the search's rougher runs, and so leaves out what each gains by relaxing."]}}